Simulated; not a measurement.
{"formula": "AlSiSe3", "space_group": "P-31m", "property": "Seebeck coefficient against doping and temperature", "of": {"carriers": "electrons"}, "method": {"name": "Boltzmann equation at a constant relaxation time, on r²SCAN's bands with spin–orbit coupling and without rVV10", "program": "The DFT code and BoltzTraP2 26.3.1", "known_error": "In our only tests with gaps over 1 eV in r²SCAN, on three oxides and TiCoSb, whose gaps reach 2.2 eV, it fell short of all 14 measured coefficients, typically by a third."}, "notes": ["BoltzTraP2 interpolated the bands from 253 k-points that symmetry leaves distinct, and misses further points near the edges by about 1 meV.", "Each mass is that of one parabolic band with as many electrons and the same conductivity or Seebeck coefficient.", "The values without an axis are for grains of all orientations side by side.", "While one sign of carrier conducts, the coefficient depends on how the relaxation time changes with energy, and not on its length. The second set of values has scattering in proportion to the density of states, which in doped crystals missed measurements by more, nearly always falling short, and sometimes had the wrong sign.", "Doping only moves the Fermi level in the static crystal's bands, which is crude at 10²¹ per cm³. Phonon drag and polarons are left out, and whether the crystal can be so doped or so heated isn't calculated.", "The remaining notes are on the crystal's structure and ground state.", "The gap in r²SCAN+rVV10 is typically 20 to 30% too narrow, by our tests."], "structure": {"cell": {"a": 6.278, "c": 6.681}, "sites": [["Al", "2c", "1/3", "2/3", 0], ["Si", "2e", 0, 0, 0.1672], ["Se", "6k", 0.3541, 0, 0.2447]], "relaxed_in": "r²SCAN+rVV10", "starting_structure": "a calculated one, made by putting other elements into a structure from the Materials Project or the Crystallography Open Database and relaxing it with the learned potential PET-OMat"}, "values": {"net_doping_per_cm3": [1e+18, 1e+19, 1e+20, 1e+21], "seebeck_coefficient_microvolt_per_K": {"300 K": [-283, -114, -66, -57], "600 K": [-392, -212, -139, -101], "900 K": [-518, -333, -213, -134]}, "seebeck_coefficient_with_scattering_by_density_of_states_microvolt_per_K": {"300 K": [-232, -76, 53, 0], "600 K": [-320, -136, 11, 18], "900 K": [-391, -199, -37, 31]}, "seebeck_coefficient_by_axis_microvolt_per_K": {"a": {"300 K": [-283, -114, -66, -61], "600 K": [-392, -213, -143, -107], "900 K": [-523, -338, -221, -140]}, "c": {"300 K": [-282, -113, -66, -33], "600 K": [-388, -208, -122, -66], "900 K": [-498, -311, -182, -97]}}, "conductivity_over_relaxation_time_1e18_per_ohm_m_s": {"300 K": [0.15, 1.4, 9.8, 54], "600 K": [0.13, 1.2, 8.7, 51], "900 K": [0.098, 0.94, 7.3, 48]}, "conductivity_over_relaxation_time_by_axis_1e18_per_ohm_m_s": {"a": {"300 K": [0.17, 1.6, 11, 68], "600 K": [0.15, 1.5, 10, 65], "900 K": [0.12, 1.1, 8.9, 61]}, "c": {"300 K": [0.095, 0.9, 6.3, 26], "600 K": [0.084, 0.8, 5.3, 23], "900 K": [0.06, 0.57, 4.2, 21]}}, "fermi_level_above_the_conduction_band_bottom_eV": {"300 K": [-0.01, 0.08, 0.29, 0.48], "600 K": [-0.1, 0.04, 0.24, 0.46], "900 K": [-0.23, -0.04, 0.17, 0.43]}, "conductivity_mass_in_electron_masses": {"300 K": [0.19, 0.2, 0.29, 0.52], "600 K": [0.22, 0.23, 0.33, 0.55], "900 K": [0.29, 0.3, 0.39, 0.59]}, "seebeck_mass_in_electron_masses": {"300 K": [0.19, 0.2, 0.49, 1.9], "600 K": [0.23, 0.25, 0.59, 1.8], "900 K": [0.4, 0.44, 0.77, 1.7]}, "highest_power_factor_over_relaxation_time_1e10_W_per_m_K2_s": {"300 K": 17, "600 K": 52, "900 K": 85}, "doping_at_that_power_factor_per_cm3": {"300 K": 1e+21, "600 K": 1e+21, "900 K": 1e+21}, "seebeck_coefficient_at_that_power_factor_microvolt_per_K": {"300 K": -57, "600 K": -101, "900 K": -134}, "with_a_coefficient_of_at_least_100_microvolt_per_K": {"highest_power_factor_over_relaxation_time_1e10_W_per_m_K2_s": {"300 K": 1.8}, "doping_at_that_power_factor_per_cm3": {"300 K": 7e+18}, "seebeck_coefficient_at_that_power_factor_microvolt_per_K": {"300 K": -135}}, "gap_of_these_bands_eV": 2.14}, "ground_state": {"method": "r²SCAN+rVV10", "program": "dft", "energy_above_hull_meV_per_atom": 1, "magnetic_order": "none"}, "notes_on_the_results": {"notes": ["The bands have a gap of 2.14 eV, against a gap of 2.15 eV without spin–orbit coupling.", "Within 0.3 eV of their bottom, the conduction bands have minima at Γ (one valley) and at a point near k = (0.62, −0.26, 0.32) (6 valleys, 0.30 eV higher). Here k is in the reciprocal axes of the conventional cell. Valleys with a barrier of under 15 meV between them count as one.", "The highest power factor is sought among the dopings of 10¹⁷ to 10²¹ per cm³ that give the coefficient the carriers' own sign, and leave the Fermi level within 0.5 eV of the gap. At 300, 600 and 900 K it is still rising at one of those limits. At 300 K its coefficient is under 100 μV/K in size, so the carriers' own conduction of heat would leave a poor thermoelectric."]}, "run_times": {"this_property": ["r²SCAN single point, 2 runs (10 atoms): 6 s (4×4×4 k-mesh) and 8 s (192 k-points) on 4 vCPUs.", "r²SCAN single point with band energies, 3 runs (10 atoms, 4×4×4 k-mesh): from 7 s (bands at 36 k-points) to 23 s (bands at 54 k-points) on 4 vCPUs, summing to 46 s.", "r²SCAN+SOC single point with band energies, 3 runs (10 atoms, 4×4×4 k-mesh): from 14 s (bands at 33 k-points) to 36 s (bands at 147 k-points) on 16 vCPUs (AMD EPYC), summing to 80 s.", "BoltzTraP2, band interpolation and Boltzmann transport (10 atoms, 9 bands, 253 irreducible k-points): 4 s on 4 vCPUs (AMD EPYC).", "BoltzTraP2, band interpolation and search for valleys (10 atoms, 9 bands, 253 irreducible k-points): 2 s on 4 vCPUs (AMD EPYC).", "Together these used 26 vCPU-minutes."]}}